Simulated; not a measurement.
{"formula": "CoMn2TiO6", "space_group": "R3", "property": "lattice thermal conductivity", "of": {"temperature_K": 600}, "method": {"name": "the phonons' Boltzmann equation with three-phonon, four-phonon and isotope scattering but none by spins, and wave-like tunnelling between branches, on forces from r²SCAN+U", "program": "The DFT code, phono3py 4.13 and FourPhonon 1.3, with our own scripts for the force constants", "known_error": "In our test of r²SCAN near 300 K on 7 crystals with such strongly damped phonons, it was typically a factor of 1.4 from the measured value, and mostly too low. None of those was a metal or a magnet, or held hydrogen."}, "notes": ["The crystal is taken as perfectly ordered, and any mixing of its elements on one kind of site, as in a solid solution, would usually lower the conductivity, and greatly if their masses differ widely.", "The conductivity is a mean over directions, for the perfect lattice as it is at 0 K, whether or not that survives to this temperature.", "The force constants were fitted to the forces in 142 randomly displaced supercells, with Born charges found by perturbation theory with PBEsol+U, on the crystal as relaxed in that, with a U of 3.32 eV on Co and 3.9 eV on Mn.", "The forces are those of the ferrimagnetic state that was calculated, at 0 K. Heat that the spins carry is left out, and so is their scattering of phonons. That scattering would lower the lattice's part, above all where the spins are disordered. In our test at 300 K, MnF₂, MnO and MnTe, and NiO and Fe₂O₃ with a U, came out at 0.7 to 1.4 times their measured conductivities, but Cr₂O₃ at 3.4 times.", "The strongest bonds set the cubic forces' share, which says little of a loosely held atom.", "The carriers' medians are weighted by the heat that each mode carries, and that of the free path needn't be the product of the other two. These medians follow whichever modes still carry the heat, so more scattering can raise them.", "Branches are counted from the lowest at each wavevector.", "The phonons' mesh has 1,089 wavevectors, and a listed mode's share of the heat is that of all its equivalent wavevectors together. The modes nearest Γ also stand for the longer waves that the mesh misses, so their shares, and those of the lowest frequencies, depend on the mesh.", "Tunnelling between branches is in the conductivity, and is left out of the shares of the heat and of the medians.", "An element's sites are numbered in the order in which the structure lists them.", "The heat capacity and the diffusivity too are the vibrations' alone.", "Wavevectors q are in the reciprocal axes of the conventional cell.", "The remaining notes are on the crystal's structure and ground state.", "In our tests on oxides, the gap in r²SCAN with a U missed measured ones by 0.5 eV on average, and was about as often too wide as too narrow.", "r²SCAN+U can choose the wrong magnetic order, or give one to a crystal that really has none."], "caution": "Some of these results are doubtful; see the notes after them.", "values": {"conductivity_W_per_m_K": 4.1, "conductivity_by_axis_W_per_m_K": {"a": 4.4, "b": 4.4, "c": 3.3}, "isotopically_pure_conductivity_W_per_m_K": 4.1, "conductivity_in_100_nm_grains_W_per_m_K": 3.2, "conductivity_by_axis_within_one_100_nm_grain_W_per_m_K": {"a": 3.5, "b": 3.5, "c": 2.6}, "frequency_below_which_heat_is_carried_in_100_nm_grains_cm-1": {"50%": 96, "90%": 243}, "percent_of_heat_by_the_lowest_three_branches_in_100_nm_grains": 78, "lattice_thermal_diffusivity_mm2_per_s": 1.1, "isochoric_heat_capacity_MJ_per_m3_K": 3.73, "heat_carriers": {"median_free_path_nm": 17, "median_speed_km_per_s": 3.7, "median_lifetime_ps": 3.7, "percent_of_heat_capacity_that_carries_half_the_heat": 0.56}, "frequency_below_which_heat_is_carried_cm-1": {"50%": 79, "90%": 205}, "percent_of_heat_by_frequency_cm-1": {"0 to 50": 17, "50 to 100": 45, "100 to 150": 22, "150 to 200": 6, "200 to 250": 3, "250 to 300": 3, "over 300": 4}, "percent_of_heat_by_branch": {"1": 20, "2": 35, "3": 29, "4": 2, "5": 2, "6": 2, "7 to 30": 11}, "modes_that_carry_the_most_heat": [{"branch": 3, "at": "q = (1/11, 0, 0)", "equivalent_wavevectors": 6, "frequency_cm-1": 56, "speed_km_per_s": 7.9, "lifetime_ps": 15, "percent_of_heat": 9.8}, {"branch": 2, "at": "q = (1/11, 0, 0)", "equivalent_wavevectors": 6, "frequency_cm-1": 29, "speed_km_per_s": 4.2, "lifetime_ps": 28, "percent_of_heat": 5.0}, {"branch": 3, "at": "q = (0, 0, 1/3)", "equivalent_wavevectors": 2, "frequency_cm-1": 56, "speed_km_per_s": 7.0, "lifetime_ps": 17, "percent_of_heat": 3.8}, {"branch": 2, "at": "q = (1/11, 0, 1/3)", "equivalent_wavevectors": 6, "frequency_cm-1": 42, "speed_km_per_s": 4.0, "lifetime_ps": 19, "percent_of_heat": 3.2}, {"branch": 1, "at": "q = (0, 1/11, 1/3)", "equivalent_wavevectors": 6, "frequency_cm-1": 42, "speed_km_per_s": 4.1, "lifetime_ps": 14, "percent_of_heat": 2.5}, {"branch": 3, "at": "q = (1/11, 0, 1/3)", "equivalent_wavevectors": 6, "frequency_cm-1": 76, "speed_km_per_s": 7.1, "lifetime_ps": 4.3, "percent_of_heat": 2.3}, {"branch": 3, "at": "q = (1/11, 1/11, 0)", "equivalent_wavevectors": 6, "frequency_cm-1": 95, "speed_km_per_s": 7.5, "lifetime_ps": 4.6, "percent_of_heat": 2.2}, {"branch": 2, "at": "q = (0, 1/11, 1/3)", "equivalent_wavevectors": 6, "frequency_cm-1": 43, "speed_km_per_s": 3.9, "lifetime_ps": 13, "percent_of_heat": 2.1}], "heat_capacity_weighted_anharmonic_linewidth_percent_of_frequency": 4.1, "cubic_forces_at_classical_thermal_displacements_percent_of_harmonic": 22, "four_phonon_percent_of_heat_carrying_phonons_scattering": 10, "tunnelling_percent_of_conductivity": 16}, "structure": {"cell": {"a": 5.05, "c": 14.022}, "sites": [["Co", "3a", 0, 0, 0], ["Mn", "3a", 0, 0, 0.2069], ["Mn", "3a", 0, 0, 0.7183], ["Ti", "3a", 0, 0, 0.5129], ["O", "9b", 0.0223, 0.3775, 0.7852], ["O", "9b", 0.0382, 0.6936, 0.2741]], "relaxed_in": "r²SCAN+U (U = 2.3 eV on Co, 1.7 eV on Mn and 1.4 eV on Ti)", "starting_structure": "a calculated one from the Alexandria database"}, "ground_state": {"method": "r²SCAN+U", "program": "dft", "energy_above_hull_meV_per_atom": 38, "magnetic_order": "ferrimagnetic"}, "notes_on_the_results": {"notes": ["The conductivity would be 10% higher without four-phonon scattering, and unchanged in the relaxation-time approximation.", "Our own correction for the longest sound waves, which phono3py's mesh samples poorly, gives 12% of the conductivity.", "The grains' walls are taken to scatter every phonon. The conductivity in grains includes 0.66 W/(m K) of tunnelling, which was calculated again with the walls' scattering added to the modes' widths. The values by axis within one grain include tunnelling.", "Tunnelling isn't calculated again for the mean values without four-phonon scattering and with one isotope of each element, but is held at 0.66 W/(m K).", "By the fitted force constants, the lowest optical mode at Γ is 159 cm⁻¹, moving the atoms mostly along c, with 46% of its kinetic energy on Co and 43% on Mn (40% on Mn2); and the lowest mode of the waves that double the cell, at q = (0, 0, 3/2), is 106 cm⁻¹, moving the atoms mostly perpendicular to c, with 34% of its kinetic energy on O (19% on O1 and 15% on O2), 33% on Mn (24% on Mn1) and 25% on Ti. A mode can be low because its atoms are heavy, so these shares needn't show which atom is held most loosely.", "At 600 K its phonons are strongly damped. Heat then also shifts their frequencies, which is left out, and can change the value by a third or more.", "A separate calculation of its harmonic spectrum, by frozen waves, found no imaginary mode at its own wavevectors."]}, "run_times": {"this_property": ["Drawing of randomly displaced supercells: 2 s on 4 vCPUs (AMD EPYC).", "r²SCAN+U single point, 146 runs (spin-polarised): from 14 s (30 atoms, 18 k-points) to 3.0 min (50 atoms, 50 k-points) on 16 vCPUs, summing to 1.7 h.", "PBEsol+U single point, 6 runs (10 atoms, spin-polarised): from 3 s (98 k-points) to 41 s (8×8×8 k-mesh) on 4 vCPUs, summing to 80 s.", "PBEsol+U search for the lowest filling of the orbitals, 2 runs (10 atoms, spin-polarised, light settings): 3 s (3×3×3 k-mesh) and 11 s (25 k-points) on 4 vCPUs (AMD EPYC).", "PBEsol+U relaxation (10 atoms, 200 k-points, spin-polarised, 7 steps): 12 s on 16 vCPUs (AMD EPYC).", "PBEsol+U single point with band energies (10 atoms, 432 k-points, bands at 248 k-points, spin-polarised): 20 s on 16 vCPUs (Intel Xeon).", "PBEsol+U single point with band energies, 2 runs (10 atoms, 432 k-points, spin-polarised): 11 s (bands at 30 k-points) and 12 s (bands at 47 k-points) on 4 vCPUs (AMD EPYC).", "PBEsol+U DFPT permittivity and Born charges with their ground state (10 atoms, 6×6×6 k-mesh, further k-points of its own for the field's response, spin-polarised): 2.9 min on 16 vCPUs (Intel Xeon).", "phono3py and FourPhonon, phonon Boltzmann transport with three-phonon scattering and randomly sampled four-phonon processes, after a fit of force constants to given forces (10 atoms, 1,089 three-phonon q-points): 4.6 min on 16 vCPUs (AMD EPYC).", "Together these used 29 vCPU-hours."]}}